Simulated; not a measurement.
{"formula": "Ti2FeAl2", "space_group": "I4_1/amd", "property": "optical response and colour of a metal", "method": {"name": "r²SCAN", "program": "dft", "known_error": "In our tests on 21 metals, its reflectance near 633 nm missed the measured one by 4 percentage points in the median, but by 19 to 28 in copper, TiN and AuAl₂, and in an earlier test by 38 in VN."}, "notes": ["The spectrum is that of independent particles, without local fields or spin–orbit coupling. The free electrons' damping isn't calculated, but taken as 0.1 eV. The transitions between bands are smeared by 0.1 eV, and their lifetimes, which would smooth peaks and dips, are left out.", "A reflectance is a flat surface's at normal incidence, and the colour is that of its mirror reflection in daylight. They and ε are means over polarisations. The film is free-standing and has that mean ε, and the sunlight is AM1.5G. The sphere is far smaller than the wavelength, and a value for a range is a mean over photon energy.", "These are the figures of the magnetic order that is given, and can change much with that order. The plasma energy and colour can be far off if the moments are false.", "The remaining notes are on the crystal's structure and ground state.", "r²SCAN puts the magnetic metals Cr, Fe and Co too low in energy beside many of their compounds, so one that has been made can seem unstable, most of all where that element is among its competing phases."], "caution": "Some of these results are doubtful; see the notes after them.", "structure": {"origin_choice": 2, "cell": {"a": 4.108, "c": 18.556}, "sites": [["Ti", "8e", 0, 0.25, 0.0543], ["Fe", "4a", 0, 0.75, 0.125], ["Al", "8e", 0, 0.25, 0.1992]], "relaxed_in": "r²SCAN", "starting_structure": "a calculated one from the Alexandria database"}, "values": {"unscreened_plasma_energy_of_free_electrons_eV": null, "polarisation_of_plasmon_and_onset": "none, as they are those of the mean ε", "lowest_plasmon_eV": null, "interband_onset_eV": null, "reflectance_percent": {"450 nm": 56, "550 nm": 57, "633 nm": 59, "650 nm": 60}, "permittivity_at_633_nm": {"ε1": 0.28, "ε2": 27}, "interband_ε2": {"0.5 eV": 41, "0.75 eV": 41, "1 eV": 40, "1.25 eV": 38, "1.5 eV": 36, "2 eV": 26, "3 eV": 18, "5 eV": 6.2}, "colour_CIELAB": {"L*": 80, "a*": 2, "b*": 1, "C*": 2}, "sunlight_absorbed_by_an_opaque_piece_percent": 41, "daylight_through_a_10_nm_film_percent": 19, "width_of_hyperbolic_range_eV": 0.0, "absorption_of_a_small_sphere_in_water_um2_per_um3": {"400 to 700 nm": 13, "700 to 1350 nm": 3.3}, "mean_interband_ε2_from_800_to_2500_nm": 39}, "ground_state": {"method": "r²SCAN", "program": "dft", "energy_above_hull_meV_per_atom": 121, "magnetic_order": "ferrimagnetic", "kind_of_order_is_decided_in_this_method": false}, "notes_on_the_results": {"notes": ["In this method it is a semimetal, whose few free carriers depend on how the Fermi level is smeared. Their plasma energy comes out about 1.5 eV (1.7 across c and 0.9 along c), which is too rough to count as a value, and the plasmon gets none either.", "Up to 8 eV, the mean ε₂ of the transitions between bands has a local peak of 10 at 6.2 eV. It is already over 1 at 0.3 eV, the lowest energy that is looked at, so no onset is given.", "At 633 nm, by axis, ε is −4.1 + 27i across c and 9.1 + 28i along c. Depending on the polarisation, it reflects 61% across c and 55% along c, a contrast of 6 points.", "Between 0.5 and 5 eV, a small sphere of it in water absorbs with its most prominent peak at 4.84 eV, where its cross-section for each volume is 71 μm² per μm³ and ε is −0.81 + 5.8i for the polarisation that absorbs most. The sphere's plasmon needs ε₁ near −3.5 and a small ε₂.", "From 1.73 eV to 2.86 eV, ε₁ is negative for one polarisation and positive for another, and that is the widest of several such stretches. But to count as hyperbolic it has to be larger in size than ε₂ in both, and no such range is 0.05 eV wide. Within that stretch it comes nearest at 2.23 eV, where ε is −4.2 + 21i across c and 5.0 + 25i along c.", "The remaining notes are on the crystal's structure and ground state.", "The magnetic order is undecided, since the lowest states are too close to rank with confidence. DFT often gives a metal weak moments that the real one lacks, so this one's may not be real."]}, "run_times": {"this_property": ["r²SCAN single point with independent-particle optics (10 atoms, 576 k-points, 126 bands, k·p interpolation between the k-points, spin-polarised): 54 s on 16 vCPUs (Intel Xeon)."]}}